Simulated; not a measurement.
{"material": "amorphous SiO₂/largely crystalline HfO₂ with an oxide layer of 75% Sc and 25% Ta", "family": "dipole layers between amorphous silica and largely crystalline hafnia", "design": {"dopant": "Ta", "codopant": "Sc", "share": 75}, "added_cations_1e14_per_cm2": {"Sc": 5.44, "Ta": 1.81}, "method": "Learned potentials made this structure. NEP89 quenched the two films, and PET-MAD relaxed them, and then, with every mass set to 25 u, melted the middle of the stack at 5000 K, held it at 3200 K for 4.5 ps, cooled it to 1400 K in 9 ps and then to 100 K, and relaxed it. r²SCAN at 500 eV (PAW, Γ point, dipole correction) then relaxed it for up to 12 steps, towards 0.12 eV/Å. Atoms tagged 0 stayed where the potentials put them, and those tagged 2 moved as one body. The undoped stacks' and crystalline oxides' values were calculated beforehand in the DFT code, with the same PAW files. A threshold shift is the vacuum step of a blank, which is the same stack with a layer of HfO₂, less this stack's.", "check_against_measurements": "This method missed its check: for six elements, differences between mean shifts were 0.32 V off, where 0.25 was allowed and predicting no change gives 0.44. That supports a large change's direction, and not its size. The other quantities are unchecked. Measured with Sc alone, in other stacks: −0.05 V for a whole film of its oxide, with fixed charge taken out (Adachi et al., ECS Transactions 11(4), 157, 2007).", "limits": "There is no silicon channel, gate metal or fixed charge, and the layer was put at the interface by hand. The potentials have no explicit long-range electrostatics. PET-MAD's energies favour large dipoles more than r²SCAN's do, so it probably exaggerates differences between layers. The slab's free faces can set its gap. The melt's height is fixed by an assumed volume for each oxide, which the added thickness mostly repeats.", "note": "This is one small glass. Its step scatters from glass to glass by 0.6 to 1.2 V, depending on the layer, so only the mean of many is a prediction. A state's shares are as the DFT code divides it among the atoms, and another division would give other shares.", "zero_of_the_shifts": "The blank only adds HfO₂ to HfO₂, which should shift nothing, yet its vacuum step lies 0.26 ± 0.05 V from that of the stack with no layer, for an unknown cause. So the zero of these shifts is unsure by about that much, and those from the blank were mostly more negative than the measured ones. This layer's mean shift is negative from the blank and positive from the stack with no layer, so the calculation doesn't show which way it moves a threshold.", "threshold_shift_of_all_cells_V": {"mean": -0.131, "standard_error": 0.081, "cells": 126, "mean_from_the_stack_with_no_layer": 0.129}, "r2SCAN": {"vacuum_step_hafnia_less_silica_eV": -2.041, "slab_gap_eV": 4.096, "highest_filled_state_shares": {"Si": 0.04, "O": 0.95, "Hf": 0.0, "Sc": 0.01, "Ta": 0.0}, "lowest_empty_state_shares": {"Si": 0.0, "O": 0.39, "Hf": 0.56, "Sc": 0.02, "Ta": 0.03}, "threshold_shift_V": 0.794, "largest_force_left_eV_per_angstrom": 0.233, "dopants": {"Sc": {"effective_coordination_number": 5.27, "oxygen_bond_angstrom": 2.094, "share_of_its_oxygens_on_Si": 0.39, "share_of_its_oxygens_on_Hf": 0.61}, "Ta": {"effective_coordination_number": 4.75, "oxygen_bond_angstrom": 1.918, "share_of_its_oxygens_on_Si": 0.5, "share_of_its_oxygens_on_Hf": 0.3}}, "Si_O_Si_bridges": 39, "oxygens_on_one_Si": 18, "O_O_bonds": 0}, "structure_from_the_learned_potentials": {"cell_angstrom": [10.5, 10.5, 29.0], "elements": "Si O O O O O O Si O Si O O Si O Si Si O O O O O O O Si O Si Si Si O Si O O Si O Si O O O Si Si O O O O O O Si Si O O O O O O Si Si O O O O O Si Si O O O O Si O Si O Si Hf O O Hf O O Hf Hf Hf O O Hf O O Hf O O O O O O Hf Hf O O Hf O O O O O O O O Hf O O Hf O O Hf Hf O O Hf O O O O O O Hf O Hf O O O Hf O O O Hf Hf Hf Hf O O O O O Hf Hf O Sc Sc O Sc O O O O Sc O Ta O Sc O Sc Ta O O O O O", "tags": "1110101010101110100110010101011000111110100101100001110011010011010000012111122211122211212122121112111211122212212212112221211112122121212122221111111111111111111111", "positions_angstrom": [[6.336, 4.909, 14.009], [6.26, 9.034, 10.121], [5.805, 0.206, 12.062], [4.388, 4.452, 6.134], [3.838, 7.573, 13.591], [7.135, 4.186, 6.067], [1.675, 2.17, 12.174], [8.097, 5.47, 6.442], [7.372, 2.337, 12.185], [2.338, 1.19, 5.878], [6.43, 1.471, 9.853], [5.652, 2.505, 7.511], [5.753, 7.557, 9.694], [7.053, 6.596, 9.892], [2.469, 3.417, 14.973], [0.326, 8.301, 8.503], [9.914, 10.12, 13.609], [5.387, 7.601, 8.112], [7.51, 8.94, 7.045], [0.548, 9.83, 11.363], [6.001, 6.013, 15.113], [2.685, 3.723, 7.846], [7.8, 0.941, 7.636], [8.179, 3.721, 11.941], [9.202, 10.196, 5.49], [6.141, 1.681, 11.426], [0.176, 9.542, 5.821], [6.57, 9.578, 16.04], [9.549, 5.746, 5.742], [6.665, 9.366, 11.649], [2.681, 4.825, 14.157], [5.148, 8.707, 5.85], [6.307, 1.23, 8.283], [0.181, 9.492, 7.435], [1.851, 8.908, 10.765], [5.216, 5.46, 12.774], [9.874, 7.839, 9.747], [4.637, 7.081, 10.816], [7.356, 5.177, 9.192], [5.132, 10.328, 6.106], [5.886, 3.49, 14.66], [1.743, 5.409, 5.906], [5.978, 4.854, 8.348], [3.371, 3.85, 16.279], [0.517, 6.892, 7.713], [0.864, 2.824, 9.41], [4.899, 7.131, 12.451], [0.481, 6.482, 6.139], [0.49, 7.967, 5.353], [2.345, 2.781, 5.421], [3.814, 0.568, 5.561], [9.674, 7.713, 12.292], [1.712, 8.802, 9.166], [3.182, 1.726, 9.731], [2.765, 4.144, 6.276], [6.256, 7.944, 6.781], [7.698, 4.759, 13.124], [2.44, 4.553, 11.256], [8.501, 5.274, 8.018], [4.783, 2.486, 11.719], [6.557, 0.323, 5.443], [7.849, 10.387, 6.374], [9.7, 9.353, 12.184], [3.244, 9.561, 11.077], [1.267, 0.123, 5.249], [7.767, 4.19, 10.417], [5.297, 0.058, 7.732], [2.272, 2.344, 8.592], [1.971, 1.234, 7.462], [5.749, 4.013, 6.957], [7.004, 6.656, 6.162], [10.473, 6.972, 11.051], [10.015, 2.246, 23.316], [2.178, 9.257, 18.188], [7.098, 4.0, 20.128], [0.511, 5.694, 19.634], [9.644, 10.186, 19.112], [3.618, 3.995, 23.743], [2.175, 7.493, 22.221], [4.766, 5.743, 23.309], [3.062, 0.644, 18.173], [9.603, 2.271, 18.363], [2.847, 10.468, 13.48], [10.014, 5.745, 23.325], [6.015, 5.744, 21.724], [6.057, 0.493, 23.69], [0.621, 2.402, 19.666], [1.917, 3.986, 20.091], [8.866, 7.496, 23.751], [1.2, 9.614, 15.336], [8.869, 0.502, 23.751], [1.735, 0.534, 20.063], [8.867, 3.994, 23.746], [4.764, 9.241, 23.315], [0.714, 9.187, 19.664], [0.765, 9.238, 21.739], [3.577, 0.454, 16.212], [4.934, 2.08, 15.832], [9.9, 4.039, 20.076], [0.808, 3.997, 23.689], [4.525, 2.255, 17.859], [4.646, 4.038, 19.734], [4.402, 5.774, 17.799], [3.293, 9.242, 21.927], [4.622, 0.288, 19.438], [1.862, 5.67, 18.143], [3.022, 7.305, 18.22], [8.545, 2.246, 21.927], [0.809, 0.495, 23.689], [7.431, 7.495, 22.217], [9.944, 7.514, 19.689], [3.617, 7.493, 23.742], [10.016, 9.245, 23.326], [5.743, 5.773, 19.484], [8.544, 9.247, 21.94], [3.289, 5.744, 21.926], [8.326, 0.786, 18.096], [0.772, 2.244, 21.734], [4.691, 7.716, 19.389], [7.16, 0.533, 19.971], [0.763, 5.748, 21.737], [3.296, 2.242, 21.932], [6.058, 4.0, 23.689], [5.783, 2.33, 19.564], [3.618, 0.491, 23.746], [5.98, 9.266, 19.627], [1.928, 2.285, 18.138], [7.101, 2.449, 18.073], [9.637, 5.585, 18.08], [7.432, 0.496, 22.223], [1.948, 7.427, 20.073], [8.543, 5.746, 21.936], [6.057, 7.49, 23.685], [8.542, 7.244, 18.27], [7.428, 3.997, 22.217], [3.273, 9.165, 14.958], [4.764, 2.244, 23.322], [7.153, 5.734, 18.118], [6.018, 2.25, 21.739], [7.213, 7.573, 19.997], [0.808, 7.496, 23.699], [6.018, 9.24, 21.732], [2.18, 3.993, 22.217], [2.181, 0.492, 22.218], [8.225, 9.786, 11.68], [8.458, 4.004, 18.63], [3.716, 3.961, 12.57], [7.022, 9.274, 17.712], [1.19, 0.943, 13.867], [2.975, 7.482, 16.195], [3.575, 2.419, 14.238], [9.378, 0.458, 16.392], [7.835, 9.093, 15.165], [4.053, 5.914, 15.574], [10.392, 5.393, 10.863], [0.843, 3.636, 11.085], [6.425, 0.714, 16.053], [3.314, 0.934, 11.564], [9.684, 8.086, 16.833], [3.169, 4.021, 18.333], [9.776, 9.427, 15.53], [1.11, 2.596, 15.027], [5.18, 8.915, 15.663], [1.526, 7.409, 11.318], [9.714, 3.282, 12.096], [6.224, 8.105, 12.58]]}, "structure_after_r2SCAN": {"cell_angstrom": [10.5, 10.5, 29.0], "elements": "Si O O O O O O Si O Si O O Si O Si Si O O O O O O O Si O Si Si Si O Si O O Si O Si O O O Si Si O O O O O O Si Si O O O O O O Si Si O O O O O Si Si O O O O Si O Si O Si Hf O O Hf O O Hf Hf Hf O O Hf O O Hf O O O O O O Hf Hf O O Hf O O O O O O O O Hf O O Hf O O Hf Hf O O Hf O O O O O O Hf O Hf O O O Hf O O O Hf Hf Hf Hf O O O O O Hf Hf O Sc Sc O Sc O O O O Sc O Ta O Sc O Sc Ta O O O O O", "tags": "1110101010101110100110010101011000111110100101100001110011010011010000012111122211122211212122121112111211122212212212112221211112122121212122221111111111111111111111", "positions_angstrom": [[6.442, 5.141, 13.9], [6.428, 9.114, 10.045], [5.954, 0.277, 12.036], [4.388, 4.452, 6.134], [4.039, 7.818, 13.564], [7.135, 4.186, 6.067], [1.905, 2.534, 12.158], [8.097, 5.47, 6.442], [7.453, 2.447, 12.196], [2.338, 1.19, 5.878], [6.47, 1.54, 9.844], [5.652, 2.505, 7.511], [5.827, 7.652, 9.664], [7.072, 6.626, 9.872], [2.556, 3.963, 14.892], [0.326, 8.301, 8.503], [10.11, 10.462, 13.509], [5.387, 7.601, 8.112], [7.51, 8.94, 7.045], [0.695, 9.976, 11.245], [6.108, 6.27, 14.985], [2.685, 3.723, 7.846], [7.8, 0.941, 7.636], [8.28, 3.818, 11.918], [9.202, 10.196, 5.49], [6.236, 1.772, 11.424], [0.176, 9.542, 5.821], [6.723, 10.044, 15.97], [9.549, 5.746, 5.742], [6.851, 9.478, 11.565], [2.806, 5.226, 13.894], [5.148, 8.707, 5.85], [6.307, 1.23, 8.283], [0.181, 9.492, 7.435], [1.963, 8.989, 10.685], [5.313, 5.636, 12.684], [9.912, 7.91, 9.79], [4.702, 7.266, 10.798], [7.357, 5.202, 9.18], [5.132, 10.328, 6.106], [6.013, 3.73, 14.558], [1.743, 5.409, 5.906], [5.978, 4.854, 8.348], [3.457, 4.51, 16.14], [0.517, 6.892, 7.713], [0.893, 2.852, 9.424], [5.05, 7.321, 12.4], [0.481, 6.482, 6.139], [0.49, 7.967, 5.353], [2.345, 2.781, 5.421], [3.814, 0.568, 5.561], [9.84, 7.962, 12.371], [1.766, 8.765, 9.108], [3.256, 1.771, 9.677], [2.765, 4.144, 6.276], [6.256, 7.944, 6.781], [7.814, 4.927, 13.041], [2.527, 4.744, 11.004], [8.501, 5.274, 8.018], [4.865, 2.562, 11.729], [6.557, 0.323, 5.443], [7.849, 10.387, 6.374], [9.876, 9.595, 12.147], [3.352, 9.65, 11.008], [1.267, 0.123, 5.249], [7.828, 4.234, 10.396], [5.297, 0.058, 7.732], [2.272, 2.344, 8.592], [1.971, 1.234, 7.462], [5.749, 4.013, 6.957], [7.004, 6.656, 6.162], [10.548, 7.137, 11.129], [9.962, 2.909, 23.123], [2.159, 9.879, 18.041], [7.069, 4.657, 19.926], [0.463, 6.345, 19.452], [9.769, 11.232, 19.027], [3.564, 4.657, 23.55], [2.122, 8.156, 22.028], [4.713, 6.406, 23.116], [3.024, 1.249, 18.114], [9.543, 3.084, 17.992], [2.97, 10.828, 13.396], [9.96, 6.408, 23.132], [5.962, 6.407, 21.531], [6.004, 1.156, 23.497], [0.498, 2.99, 19.426], [1.831, 4.599, 19.897], [8.813, 8.159, 23.558], [1.356, 10.346, 15.354], [8.816, 1.165, 23.558], [1.77, 1.173, 19.904], [8.814, 4.656, 23.553], [4.711, 9.903, 23.122], [0.638, 9.863, 19.454], [0.712, 9.901, 21.546], [3.745, 0.908, 16.193], [5.029, 2.554, 15.844], [9.837, 4.682, 19.846], [0.755, 4.659, 23.496], [4.457, 2.861, 17.773], [4.605, 4.669, 19.609], [4.367, 6.391, 17.725], [3.24, 9.905, 21.734], [4.599, 0.918, 19.337], [1.815, 6.299, 17.967], [2.993, 7.91, 18.065], [8.491, 2.909, 21.734], [0.756, 1.158, 23.496], [7.377, 8.158, 22.025], [9.864, 8.226, 19.617], [3.564, 8.156, 23.549], [9.963, 9.907, 23.134], [5.701, 6.426, 19.324], [8.49, 9.91, 21.747], [3.236, 6.406, 21.733], [8.309, 1.568, 17.817], [0.719, 2.907, 21.541], [4.662, 8.401, 19.206], [7.143, 1.216, 19.707], [0.71, 6.411, 21.545], [3.243, 2.905, 21.74], [6.005, 4.663, 23.497], [5.771, 2.999, 19.4], [3.565, 1.154, 23.553], [5.958, 9.915, 19.462], [1.874, 2.887, 17.963], [7.01, 3.178, 17.81], [9.605, 6.329, 17.908], [7.378, 1.159, 22.03], [1.896, 8.07, 19.885], [8.489, 6.409, 21.744], [6.004, 8.153, 23.492], [8.498, 7.963, 18.171], [7.375, 4.659, 22.025], [3.408, 9.7, 14.94], [4.711, 2.906, 23.129], [7.11, 6.446, 17.964], [5.965, 2.913, 21.546], [7.171, 8.219, 19.875], [0.754, 8.158, 23.506], [5.965, 9.902, 21.54], [2.126, 4.656, 22.024], [2.128, 1.155, 22.026], [8.395, 9.954, 11.593], [8.403, 4.747, 18.374], [3.741, 4.14, 12.375], [7.1, 9.688, 17.61], [1.433, 1.512, 13.924], [3.004, 8.023, 16.031], [3.576, 2.792, 14.298], [9.443, 1.146, 16.176], [8.012, 9.575, 15.124], [4.116, 6.461, 15.27], [10.416, 5.555, 10.98], [0.908, 3.832, 11.011], [6.603, 1.182, 16.145], [3.401, 1.03, 11.481], [9.896, 8.956, 17.015], [3.126, 4.659, 18.205], [9.928, 10.057, 15.489], [1.162, 3.209, 14.973], [5.341, 9.43, 15.502], [1.62, 7.531, 11.33], [9.816, 3.35, 12.071], [6.433, 8.207, 12.495]]}, "run_times": ["melt and quench of 2 cells with the learned potential PET-MAD, 64 runs (166 atoms): 2,144 to 5,477 s each on 4 vCPUs (AMD EPYC, Intel Xeon).", "r²SCAN relaxation, 127 runs (166 atoms): 121 to 1,001 s each on 16 vCPUs (AMD EPYC, Intel Xeon).", "HSE06 single point, 4 runs (166 atoms): 422 to 528 s each on 16 vCPUs (AMD EPYC)."]}